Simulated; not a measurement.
{"formula": "RaCo(SO4)2", "space_group": "P-1", "property": "orbital make-up of the electronic states", "method": {"name": "r²SCAN+U (U = 2.3 eV on Co), with Löwdin's projections of the states", "program": "our DFT code", "known_error": "In our tests on eleven compounds of Cr to Ni, VASP's U, which acts on other orbitals than our DFT code's, gave the d states 1 to 9 points more of the valence edge, in one made the lowest empty state another band's, and moved the d states' centre up by up to 0.4 eV and the anion's p down by up to 0.6 in the five where those were compared, while another choice of orbitals often changes a share by 10 to 60% of itself."}, "notes": ["Our DFT code projects the states on free atoms' orbitals, made orthogonal by Löwdin's method, and our own script averages over energy, so counts and shares are approximate.", "A shell's centre is the mean energy of the middle 80% of its filled states, over all its element's atoms, and its marks are the means around their 10% and 90% points. Its count includes its share of the bonds, so a formally empty shell has one too.", "What a shell has below the lowest energy that is counted, as in the 2s bands of N, O and F, is left out, so its count can be short.", "Energies are from the valence-band top, and states are counted down to −12 eV. A shell may have gaps between its marks, so its centre is a mean and needn't be a level. Weight in a distant band can pull a mark far out, and the centre too.", "The U lowers the filled states of the shell that it acts on and raises the empty ones, so these figures depend on its size.", "The shares of the highest filled and the lowest empty state are means over any states that are degenerate with them. Those within 0.3 eV can differ, since a flatter band nearby can outweigh that state.", "The rest of the states lies in shells that aren't named, such as most elements' outer s, or in no orbital, as between the atoms. Most metals' empty p shells aren't projected on, so their neighbours' counts and shares take in part of that weight.", "The empty d shell of Ra is projected on for the shares, and not for the counts.", "The d shell of Ra is wide enough to take in part of the neighbours' states, so its weight in the filled states can be too high.", "The values leave out spin–orbit coupling.", "The remaining notes are on the crystal's structure and ground state.", "The crystal's structure is within 0.1 Å of space group C2/m.", "Nearly all the compounds of Ra from which the hull is built are copies of like elements' compounds, so a missing competing phase is likelier than usual.", "In our tests on oxides, the gap in r²SCAN with a U missed measured ones by 0.5 eV on average, and was about as often too wide as too narrow.", "r²SCAN+U can choose the wrong magnetic order, or give one to a crystal that really has none.", "With a U, an order of the d orbitals can distort a crystal far more than it really does."], "caution": "The crystal's structure or ground state is in some doubt; see the notes after the results.", "structure": {"cell": {"a": 4.907, "b": 4.924, "c": 7.971, "alpha": 85.53, "beta": 85.1, "gamma": 64.75}, "sites": [["Ra", "1a", 0, 0, 0], ["Co", "1b", 0, 0, 0.5], ["S", "2i", 0.3732, 0.375, 0.2955], ["O", "2i", 0.2386, 0.708, 0.3073], ["O", "2i", 0.2442, 0.2416, 0.4301], ["O", "2i", 0.2947, 0.7453, 0.6922], ["O", "2i", 0.3199, 0.315, 0.1235]], "relaxed_in": "r²SCAN+U (U = 2.3 eV on Co)", "starting_structure": "a guess, made by putting other elements into a structure that a learned potential had relaxed, and scaling its cell"}, "values": {"filled_shells": {"Co 3d": {"electrons_per_atom": 7.2, "centre_eV": -2.22, "lower_mark_eV": -5.1, "upper_mark_eV": -0.1}, "S 3p": {"electrons_per_atom": 1.2, "centre_eV": -6.74, "lower_mark_eV": -7.6, "upper_mark_eV": -4.0}, "O 2p": {"electrons_per_atom": 5.0, "centre_eV": -3.53, "lower_mark_eV": -7.7, "upper_mark_eV": -1.0}}, "shares_within_0.3_eV_of_the_valence_band_top_percent": {"Co 3d": 71, "O 2p": 27, "the rest": 1}, "shares_within_0.3_eV_of_the_conduction_band_bottom_percent": {"Co 3d": 95, "O 2p": 3, "S 3p": 1, "the rest": 1}, "shares_of_the_highest_filled_state_percent": {"Co 3d": 67, "O 2p": 31, "the rest": 1}, "shares_of_the_lowest_empty_state_percent": {"Co 3d": 96, "O 2p": 2, "S 3p": 1, "the rest": 1}}, "ground_state": {"method": "r²SCAN+U", "program": "our DFT code", "energy_above_hull_meV_per_atom": 20, "magnetic_order": "antiferromagnetic"}, "notes_on_the_results": {"notes": ["The remaining notes are on the crystal's structure and ground state.", "The crystal's relaxation began in space group C2/m with 12 atoms in the primitive cell, and didn't keep that symmetry.", "The electrons with a U may settle in several states, and this is the lowest that a search found in this cell."]}, "run_times": {"this_property": ["Our DFT code, r²SCAN+U single point with density of states, 2 runs (24 atoms, 96 k-points, 588-point k-mesh for the density of states, spin-polarised): 8.5 to 18 min each on 16 vCPUs (Intel Xeon).", "Of these, the runs added for the analysis of the shells (methods run: r²SCAN+U) used 4.8 vCPU-hours.", "Of these, the runs added for the analysis of the band edges (methods run: r²SCAN+U) used 2.3 vCPU-hours.", "A calculation may also rest on runs that weren't added for it."]}}